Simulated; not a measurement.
{"formula": "YAgCr2O8", "space_group": "I-4m2", "property": "lattice thermal conductivity", "of": {"temperature_K": 600}, "method": {"name": "the phonons' Boltzmann equation with three-phonon, four-phonon and isotope scattering, and wave-like tunnelling between branches, on forces from r²SCAN", "program": "The DFT code, phono3py 4.13 and FourPhonon 1.3, with our own scripts for the force constants", "known_error": "In our tests near 300 K, some in PBEsol, crystals that were too anharmonic for this method or had imaginary modes came out at 0.3 to 4 times the measured value."}, "notes": ["The crystal is taken as perfectly ordered, and any mixing of its elements on one kind of site, as in a solid solution, would usually lower the conductivity, and greatly if their masses differ widely.", "An element's sites are numbered in the order in which the structure lists them.", "Wavevectors q are in the reciprocal axes of the conventional cell.", "The remaining notes are on the crystal's structure and ground state.", "The gap in r²SCAN is typically 20 to 30% too narrow, by our tests."], "caution": "Some of these results are doubtful; see the notes after them.", "structure": {"cell": {"a": 7.142, "c": 6.282}, "sites": [["Ag", "2a", 0, 0, 0], ["Y", "2c", 0, 0.5, 0.25], ["Cr", "2b", 0, 0, 0.5], ["Cr", "2d", 0, 0.5, 0.75], ["O", "8i", 0.1884, 0, 0.6497], ["O", "8i", 0.322, 0, 0.0827]], "relaxed_in": "r²SCAN", "starting_structure": "a calculated one from the Alexandria database"}, "values": {"conductivity_W_per_m_K": null}, "ground_state": {"method": "r²SCAN", "program": "dft", "energy_above_hull_meV_per_atom": 1, "magnetic_order": "none"}, "notes_on_the_results": {"notes": ["The conductivity isn't settled, since at 600 K the calculated widths of its phonons are on average 12.1% of their frequencies, and we trust this perturbation theory only up to 8%. Without four-phonon scattering, whose calculated rates are unsure once they are so high, the mean width would be 6.3%. The fitted force constants give no imaginary phonon.", "The solution itself came to 1.26 W/(m K), as a mean over directions. That and the figures below may be far off, and count as no values. In our tests, crystals that were too anharmonic mostly came out at 0.4 to 0.9 times their measured conductivities, but CuI at 4 times. The force constants were fitted to the forces in 118 randomly displaced supercells, with Born charges found by perturbation theory with r²SCAN.", "By direction, the solution came to 1.21 W/(m K) in the plane of a and b, and 1.35 along c.", "The heat capacity is 2.81 MJ/(m³ K). In displacements as large as classical thermal motion's, the cubic forces are 21% of the harmonic ones. The strongest bonds set that figure, which says little of a loosely held atom. Over all the modes, most of which carry little heat, the phonons' widths are on average 12.1% of their frequencies, and would be 6.3% without four-phonon scattering. Four-phonon collisions make 35% of the scattering of those that carry the heat.", "Half of the heat is carried by phonons below 52 cm⁻¹, and nine tenths below 180, in a spectrum that reaches 989 and whose widest gap runs from 484 to 859. Half is carried by free paths of over 3.8 nm, in modes that hold 1.3% of the heat capacity. Half is carried by phonons that are faster than 2.4 km/s, and half by those that live longer than 1.4 ps. These medians follow whichever modes still carry the heat, so more scattering can raise them.", "By frequency, in steps of 50 cm⁻¹ from zero, the shares of the heat are 43, 36, 8, 4, 3, 0 and 1%, with 4% above 350. By branch, counted from the lowest at each wavevector, the first 6 carry 31, 29, 12, 5, 2 and 2%, and the other 30 together 19%.", "These are the 8 modes with the largest shares of the heat on this mesh of 686 wavevectors, each with its number of equivalent wavevectors, its frequency, speed and lifetime, and their joint share: branch 2 at q = (1/7, 0, 1/7), ×8, 35 cm⁻¹, 3.4 km/s, 3.9 ps, 3.1%; branch 3 at q = (1/7, 0, 1/7), ×8, 58 cm⁻¹, 5.1 km/s, 1.6 ps, 3.0%; branch 2 at q = (1/7, 0, 0), ×4, 16 cm⁻¹, 2.4 km/s, 13 ps, 2.9%; branch 2 at q = (2/7, 1/7, 0), ×8, 41 cm⁻¹, 4.6 km/s, 2.5 ps, 2.8%; branch 1 at q = (2/7, 1/7, 1/7), ×16, 40 cm⁻¹, 3.1 km/s, 2.8 ps, 2.7%; branch 1 at q = (1/7, 0, 1/7), ×8, 20 cm⁻¹, 2.1 km/s, 7.6 ps, 2.3%; branch 3 at q = (1/7, 0, 0), ×4, 39 cm⁻¹, 5.7 km/s, 1.9 ps, 2.2%; branch 3 at q = (0, 0, 1/7), ×2, 50 cm⁻¹, 6.1 km/s, 2.6 ps, 2.2%. The modes nearest Γ also stand for the longer waves that the mesh misses, so their shares, and those of the lowest frequencies, depend on the mesh. The four-phonon rates are sampled at random, so the lifetime and share of a mode that is scattered mostly that way can be far off.", "It would be 46% higher without four-phonon scattering, the same with one isotope of each element, and the same by relaxation times. Tunnelling between modes gives 44% of it, or 0.56 W/(m K), which is left out of the shares of the heat above. Our own correction for the longest sound waves, which phono3py's mesh samples poorly, gives 6% of the conductivity. In grains of 100 nm, whose walls scatter every phonon, it is 1.21 W/(m K), or 96% as much. That includes 0.56 W/(m K) of tunnelling, which was calculated again with the walls' scattering added to the modes' widths. Of the heat in those grains, tunnelling aside, half is carried below 55 cm⁻¹ and nine tenths below 189, and the lowest three branches carry 71%. With tunnelling, the conductivity within such a grain is 1.17 W/(m K) along a, 1.17 along b and 1.30 along c. Tunnelling isn't calculated again for the mean values without four-phonon scattering and with one isotope of each element, but is held at 0.56 W/(m K).", "By the fitted force constants, the lowest optical mode at Γ is 52 cm⁻¹, moving the atoms mostly perpendicular to c, with 100% of its kinetic energy on O (52% on O1 and 48% on O2); and the lowest mode of the waves that double the cell, at the zone-boundary point q = (0, 0, 1), is 40 cm⁻¹, moving the atoms mostly perpendicular to c, with 47% of its kinetic energy on Ag, 20% on O (13% on O2), 18% on Cr (12% on Cr2) and 15% on Y. A mode can be low because its atoms are heavy, so these shares needn't show which atom is held most loosely.", "At 600 K its phonons are strongly damped. Heat then also shifts their frequencies, which is left out, and can change the value by a third or more.", "A separate calculation of its harmonic spectrum, by frozen waves, found no imaginary mode at its own wavevectors."]}, "run_times": {"this_property": ["Drawing of randomly displaced supercells: 2 s on 4 vCPUs (AMD EPYC).", "r²SCAN single point, 98 runs: from 7 s (48 atoms, 9 k-points) to 27 s (48 atoms, 12 k-points) on 16 vCPUs, summing to 19 min.", "r²SCAN single point, 24 runs: from 19 s to 23 s (both of those: 36 atoms, 12 k-points) on 4 vCPUs (Intel Xeon), summing to 8.8 min.", "r²SCAN DFPT permittivity and Born charges with their ground state (12 atoms, 144 k-points, further k-points of its own for the field's response): 14 s on 16 vCPUs (AMD EPYC).", "phono3py and FourPhonon, phonon Boltzmann transport with three-phonon scattering and randomly sampled four-phonon processes, after a fit of force constants to given forces (12 atoms, 686 three-phonon q-points): 6.5 min on 16 vCPUs (AMD EPYC).", "Together these used 7.4 vCPU-hours."]}}